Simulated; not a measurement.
{"formula": "Cs2V5O13", "space_group": "I4mm", "property": "dielectric response", "method": {"name": "r²SCAN+U (U = 1 eV on V) finite displacements for the vibrations and the Born charges, by forces and Berry phases, and HSE06 perturbation theory for the electronic permittivity, at 0 K, in its magnetic order and averaged over that order's domains", "program": "dft", "known_error": "In our tests of this method on magnetic insulators in which HSE06 gave a value, most of them with a U, the electronic permittivity was typically 5% from the measured one (12 crystals, whose mean errors reached 10%), and the static one typically 7% (15, many measured at room temperature, whose mean errors reached 21%)."}, "notes": ["Perturbation theory here doesn't take r²SCAN with spin, so the electronic permittivity is HSE06's, on the same structure.", "The indices and the reflectance, at normal incidence, hold well below the gap and above the vibrations, and the polarisability is by Clausius and Mossotti's relation. A single permittivity is a mean over directions, and the single index and the reflectance follow from the mean electronic permittivity. The principal indices are listed lowest first, and the birefringence is their spread.", "Tensors have x along a and y in the plane of a and b, and a Born tensor is that of the atom at its site's listed position, with a row for each direction of the field. An element's sites are numbered in the structure's order.", "The listed frequencies are harmonic, at Γ and transverse, with each degenerate set given once. Stability away from Γ wasn't calculated.", "The static permittivity is for a cell that keeps its shape, so it leaves out any part from a piezoelectric strain.", "The remaining notes are on the crystal's structure and ground state.", "r²SCAN+U can choose the wrong magnetic order, or give one to a crystal that really has none.", "A U can give moments to a compound with one d electron that really has none, as it does the metal SrVO₃, and VO₂, whose ions really pair."], "caution": "Some of these results are doubtful; see the notes after them.", "values": {"static_permittivity": 6.46, "electronic_permittivity": 3.28, "ionic_permittivity": 3.18, "refractive_index": 1.81, "principal_refractive_indices": [1.714, 1.859, 1.859], "birefringence": 0.145, "reflectance_below_the_gap": 0.083, "electronic_polarisability_Å3_per_formula_unit": 36.9, "static_permittivity_tensor": [[7.17, 0, 0], [0, 7.17, 0], [0, 0, 5.03]], "electronic_permittivity_tensor": [[3.46, 0, 0], [0, 3.46, 0], [0, 0, 2.94]], "born_charges_e": [{"site": "Cs", "mean": 1.35, "tensor": [[1.17, 0, 0], [0, 1.33, 0], [0, 0, 1.55]]}, {"site": "V1", "mean": 3.36, "tensor": [[3.55, 0, 0], [0, 3.55, 0], [0, 0, 2.98]]}, {"site": "V2", "mean": 4.11, "tensor": [[4.63, -0.1, -0.27], [-0.1, 4.63, -0.27], [-0.17, -0.17, 3.05]]}, {"site": "O1", "mean": -1.51, "tensor": [[-0.76, 0, 0], [0, -0.76, 0], [0, 0, -2.99]]}, {"site": "O2", "mean": -1.69, "tensor": [[-1.9, -1.0, -1.22], [-1.0, -1.9, -1.22], [-0.58, -0.58, -1.28]]}, {"site": "O3", "mean": -1.13, "tensor": [[-0.74, 0.09, 0.4], [0.09, -0.74, 0.4], [0.29, 0.29, -1.91]]}, {"site": "O4", "mean": -2.42, "tensor": [[-0.78, 0, 0.03], [0, -5.86, 0], [0.14, 0, -0.63]]}], "infrared_active_frequencies_cm-1": [35, 58, 78, 79, 112, 122, 180, 216, 218, 230, 304, 323, 326, 339, 349, 409, 441, 442, 499, 791, 890, 892, 1014, 1020, 1036], "permittivity_that_each_adds": [0.12, 0.66, 0.46, 0.1, 0.03, 0.04, 0.02, 0.0, 0.0, 0.01, 0.13, 0.0, 0.01, 0.01, 0.02, 0.03, 0.0, 0.18, 0.19, 0.95, 0.08, 0.05, 0.05, 0.0, 0.02], "other_optical_frequencies_cm-1": [55, 62, 73, 80, 136, 145, 207, 298, 311, 315, 355, 362, 580, 706, 796, 907, 1001], "highest_polar_longitudinal_frequency_cm-1": 1067}, "structure": {"cell": {"a": 7.812, "c": 11.732}, "sites": [["Cs", "4b", 0, 0.5, 0], ["V", "2a", 0, 0, 0.1046], ["V", "8c", 0.2228, 0.2228, 0.7512], ["O", "2a", 0, 0, 0.9687], ["O", "8c", 0.17, 0.17, 0.1477], ["O", "8c", 0.2147, 0.2147, 0.3745], ["O", "8d", 0.2666, 0, 0.7333]], "relaxed_in": "r²SCAN+U (U = 1 eV on V)", "starting_structure": "a calculated one from the Materials Project"}, "ground_state": {"method": "r²SCAN+U", "program": "dft", "energy_above_hull_meV_per_atom": 0, "magnetic_order": "antiferromagnetic"}, "notes_on_the_results": {"notes": ["Of the 3.18 that the ions add to the mean permittivity, 0.95 comes from the vibration at 791 cm⁻¹ (kinetic energy 74% O and 26% V), 0.66 from that at 58 cm⁻¹ (56% Cs, 24% O and 20% V) and 0.46 from that at 78 cm⁻¹ (62% Cs, 19% V and 19% O). The lowest vibration that adds 0.1 or more is at 35 cm⁻¹ (60% Cs, 25% O and 15% V), and adds 0.12. The polar vibrations' mean frequency, weighted by what each adds and taken over inverse squares, is 89 cm⁻¹.", "The lowest optical vibration's kinetic energy is 60% Cs, 25% O and 15% V, and the highest one's 74% O and 26% V.", "Where the gap without exact exchange is narrow or closed, as it is here, HSE06's electronic permittivity can be far off.", "For comparison, the crystal was relaxed again and calculated wholly in PBEsol, with a U of 2.4 eV on V. Its volume there is 0.8% smaller. Its gap on the k-mesh is then 1.42 eV. That gives a mean electronic permittivity of 4.02 and a static one of 7.65, with the lowest vibration at 36 cm⁻¹. That relaxation, and any run in PBEsol with phonons or Berry phases, count in this record's times, but not in its values."]}, "run_times": {"this_property": ["r²SCAN+U finite-difference Γ-point phonons with their ground state (40 atoms, 32 k-points, spin-polarised): 2.7 h on 16 vCPUs (Intel Xeon).", "r²SCAN+U single point with Berry-phase polarisation, 2 runs (40 atoms, 100 k-points, spin-polarised): 33 to 34 s each on one H100 GPU.", "r²SCAN+U single point with Berry-phase polarisation, 38 runs (40 atoms, 100 k-points, spin-polarised): 3.1 to 11 min each on 32 vCPUs, summing to 3.5 h.", "HSE06 single point (40 atoms, 16 k-points, spin-polarised): 18 min on 16 vCPUs (AMD EPYC).", "HSE06 DFPT permittivity and Born charges with their ground state (40 atoms, 16 k-points, further k-points of its own for the field's response, spin-polarised): 12 min on 32 vCPUs (AMD EPYC).", "PBEsol+U single point (40 atoms, 16 k-points, spin-polarised): 51 s on 4 vCPUs (Intel Xeon 6975P-C).", "PBEsol+U single point, 2 runs (40 atoms, spin-polarised): 3 s (16 k-points) and 4 s (72 k-points) on one H100 GPU.", "PBEsol+U search for the lowest filling of the orbitals (40 atoms, 4 k-points, spin-polarised, light settings): 22 s on 4 vCPUs (Intel Xeon 6975P-C).", "PBEsol+U relaxation (40 atoms, 16 k-points, spin-polarised, 6 steps): 17 s on 16 vCPUs (AMD EPYC).", "PBEsol+U single point with band energies (40 atoms, 72 k-points, bands at 42 k-points, spin-polarised): 5 s on one H100 GPU.", "PBEsol+U single point with band energies (40 atoms, 72 k-points, bands at 38 k-points, spin-polarised): 1.9 min on 16 vCPUs (AMD EPYC).", "PBEsol+U DFPT Γ-point phonons, permittivity and Born charges with their ground state (40 atoms, 32 k-points, further k-points of its own for the field's response, spin-polarised): 6.2 min on 16 vCPUs (Intel Xeon 6975P-C).", "Together these used 167 vCPU-hours and 80 s of an H100."]}}